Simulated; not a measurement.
{"material": "amorphous SiO₂/largely crystalline HfO₂ with an oxide layer of 50% Be and 50% Nb", "family": "dipole layers between amorphous silica and largely crystalline hafnia", "design": {"dopant": "Nb", "codopant": "Be", "share": 50}, "added_cations_1e14_per_cm2": {"Be": 3.63, "Nb": 3.63}, "method": "Learned potentials made this structure. NEP89 quenched the two films, and PET-MAD relaxed them, and then, with every mass set to 25 u, melted the middle of the stack at 5000 K, held it at 3200 K for 4.5 ps, cooled it to 1400 K in 9 ps and then to 100 K, and relaxed it. r²SCAN at 500 eV (PAW, Γ point, dipole correction) then relaxed it for up to 12 steps, towards 0.12 eV/Å. Atoms tagged 0 stayed where the potentials put them, and those tagged 2 moved as one body. The undoped stacks' and crystalline oxides' values were calculated beforehand in the DFT code, with the same PAW files. A threshold shift is the vacuum step of a blank, which is the same stack with a layer of HfO₂, less this stack's.", "check_against_measurements": "This method missed its check: for six elements, differences between mean shifts were 0.32 V off, where 0.25 was allowed and predicting no change gives 0.44. That supports a large change's direction, and not its size. The other quantities are unchecked. No measured shift was compared for Be. No measured shift was compared for Nb.", "limits": "There is no silicon channel, gate metal or fixed charge, and the layer was put at the interface by hand. The potentials have no explicit long-range electrostatics. PET-MAD's energies favour large dipoles more than r²SCAN's do, so it probably exaggerates differences between layers. The slab's free faces can set its gap. The melt's height is fixed by an assumed volume for each oxide, which the added thickness mostly repeats.", "note": "This is one small glass. Its step scatters from glass to glass by 0.6 to 1.2 V, depending on the layer, so only the mean of many is a prediction. A state's shares are as the DFT code divides it among the atoms, and another division would give other shares.", "zero_of_the_shifts": "The blank only adds HfO₂ to HfO₂, which should shift nothing, yet its vacuum step lies 0.26 ± 0.05 V from that of the stack with no layer, for an unknown cause. So the zero of these shifts is unsure by about that much, and those from the blank were mostly more negative than the measured ones. This layer's mean shift is negative from the blank and positive from the stack with no layer, so the calculation doesn't show which way it moves a threshold.", "threshold_shift_of_all_cells_V": {"mean": -0.103, "standard_error": 0.074, "cells": 126, "mean_from_the_stack_with_no_layer": 0.166}, "r2SCAN": {"vacuum_step_hafnia_less_silica_eV": -1.59, "slab_gap_eV": 3.707, "highest_filled_state_shares": {"O": 0.94, "Si": 0.03, "Hf": 0.0, "Nb": 0.01, "Be": 0.02}, "lowest_empty_state_shares": {"O": 0.37, "Si": 0.0, "Hf": 0.09, "Nb": 0.52, "Be": 0.01}, "threshold_shift_V": 0.031, "largest_force_left_eV_per_angstrom": 0.538, "dopants": {"Be": {"effective_coordination_number": 2.91, "oxygen_bond_angstrom": 1.542, "share_of_its_oxygens_on_Si": 0.36, "share_of_its_oxygens_on_Hf": 0.27}, "Nb": {"effective_coordination_number": 4.48, "oxygen_bond_angstrom": 1.905, "share_of_its_oxygens_on_Si": 0.28, "share_of_its_oxygens_on_Hf": 0.44}}, "Si_O_Si_bridges": 44, "oxygens_on_one_Si": 8, "O_O_bonds": 0}, "structure_from_the_learned_potentials": {"cell_angstrom": [10.5, 10.5, 29.0], "elements": "O O Si O O O O Si Si O O Si O O O Si O O Si Si Si O O Si O O O Si O O Si Si O O O O O Si Si O O O Si Si O O Si O O Si O O O O O O O O O Si O Si Si O O O O Si Si O O Si O Hf O Hf O Hf Hf O O Hf Hf O O O O Hf O O O O O O O Hf O Hf O Hf O Hf O O Hf O O Hf O O O Hf O Hf O O O O O Hf O O O Hf O O O O Hf Hf O Hf Hf Hf O O O Hf O O O O O Hf O O Nb O Nb Nb O O O O O Nb Be Be O Be O O O O O Be", "tags": "0111010001010011100100100000110011000100101011101110101000011010111101111122111211212222112221121111121221112222222211111211121212211212222112221111111111111111111111", "positions_angstrom": [[2.293, 9.936, 7.337], [7.75, 0.652, 10.334], [2.15, 8.512, 13.186], [3.191, 5.05, 11.193], [10.026, 10.475, 7.542], [9.369, 8.536, 11.289], [7.614, 9.796, 6.233], [3.198, 8.731, 6.742], [0.568, 2.601, 8.81], [3.801, 1.5, 14.996], [9.346, 1.275, 5.445], [2.883, 0.906, 13.829], [1.461, 1.271, 8.818], [9.196, 4.045, 5.577], [5.373, 5.35, 15.156], [6.165, 6.285, 9.933], [5.049, 0.412, 10.614], [6.15, 9.936, 8.389], [1.002, 10.329, 8.236], [6.651, 3.733, 11.838], [3.392, 6.002, 7.619], [3.493, 7.612, 7.895], [8.377, 6.429, 12.774], [0.441, 7.893, 5.942], [5.853, 1.203, 6.427], [0.282, 7.858, 7.584], [1.754, 5.787, 7.685], [6.083, 5.442, 6.884], [7.316, 7.291, 10.459], [6.092, 2.952, 15.993], [0.398, 6.431, 8.394], [9.341, 2.633, 6.366], [6.333, 4.842, 10.682], [3.648, 2.65, 10.1], [2.081, 8.043, 5.67], [0.166, 2.857, 7.268], [4.703, 9.292, 6.261], [3.018, 4.096, 9.857], [6.062, 10.117, 6.772], [10.09, 9.16, 5.361], [1.185, 8.1, 14.361], [6.029, 2.026, 8.888], [4.008, 6.378, 11.723], [9.2, 10.286, 6.137], [0.72, 9.457, 9.544], [1.444, 3.827, 9.469], [10.34, 1.837, 13.523], [9.614, 5.577, 7.798], [9.784, 1.248, 12.103], [4.344, 1.752, 11.238], [9.747, 2.334, 9.689], [6.267, 6.156, 8.327], [3.092, 7.277, 12.668], [4.55, 5.86, 6.418], [3.256, 1.457, 12.352], [10.116, 6.56, 5.43], [7.469, 5.895, 6.111], [5.995, 3.833, 6.888], [8.076, 2.392, 7.346], [6.292, 0.565, 9.578], [3.04, 9.786, 13.67], [9.087, 5.544, 6.222], [8.828, 1.778, 10.883], [3.85, 4.76, 8.588], [1.336, 8.793, 11.829], [5.528, 2.603, 11.902], [4.721, 6.933, 10.366], [0.349, 8.388, 10.653], [6.465, 2.39, 7.37], [8.052, 3.063, 11.451], [0.456, 6.867, 9.957], [8.084, 7.748, 11.809], [2.896, 7.088, 19.589], [8.103, 0.711, 19.51], [4.633, 0.479, 21.63], [8.125, 1.741, 23.208], [2.962, 4.552, 19.922], [1.051, 6.031, 19.52], [2.769, 3.314, 18.241], [6.371, 2.892, 23.637], [7.872, 5.2, 15.194], [4.685, 5.908, 19.584], [9.871, 4.326, 22.106], [9.674, 9.548, 16.313], [4.632, 5.729, 21.624], [9.878, 0.45, 23.583], [1.121, 0.484, 21.625], [4.627, 6.988, 23.206], [4.592, 9.668, 17.979], [9.303, 1.362, 14.699], [9.88, 8.142, 23.635], [8.128, 8.457, 21.822], [4.63, 8.456, 21.817], [2.92, 1.827, 19.715], [8.09, 4.447, 18.08], [4.626, 1.741, 23.208], [6.342, 9.812, 19.966], [6.354, 8.493, 18.34], [4.456, 2.028, 17.669], [6.429, 3.264, 18.042], [1.078, 4.603, 18.152], [1.122, 1.741, 23.207], [4.788, 7.106, 17.798], [1.122, 3.208, 21.816], [1.124, 6.992, 23.202], [9.805, 9.819, 19.856], [0.394, 5.938, 15.388], [9.931, 3.332, 18.287], [6.381, 0.45, 23.58], [4.624, 3.203, 21.814], [2.874, 5.699, 23.568], [9.878, 9.578, 22.109], [8.12, 5.734, 21.625], [2.873, 4.322, 22.103], [8.122, 3.207, 21.818], [1.116, 5.732, 21.622], [9.9, 3.515, 16.244], [6.341, 4.56, 19.948], [6.354, 7.127, 19.823], [9.847, 8.567, 18.209], [2.838, 7.188, 16.184], [2.875, 8.139, 23.634], [2.912, 9.793, 19.937], [4.569, 0.646, 19.414], [9.831, 4.596, 19.973], [6.375, 5.699, 23.582], [8.091, 7.389, 17.962], [6.375, 8.14, 23.639], [2.797, 8.509, 18.169], [6.38, 9.574, 22.111], [8.133, 0.483, 21.627], [1.156, 0.715, 19.481], [8.115, 5.943, 19.503], [6.373, 4.326, 22.108], [8.259, 1.856, 17.61], [9.872, 2.893, 23.635], [2.875, 0.45, 23.576], [8.126, 6.989, 23.21], [2.874, 2.89, 23.634], [7.848, 9.916, 17.958], [9.818, 1.839, 19.703], [1.127, 8.458, 21.812], [9.871, 5.7, 23.578], [2.878, 9.574, 22.109], [6.488, 7.744, 15.153], [6.362, 1.83, 19.47], [6.756, 6.4, 13.896], [1.139, 2.113, 17.962], [9.713, 4.671, 14.914], [8.501, 0.416, 16.117], [1.293, 1.302, 13.958], [10.269, 3.482, 13.509], [5.314, 6.267, 12.714], [2.982, 4.293, 16.325], [9.819, 7.108, 19.768], [4.067, 5.746, 16.39], [1.404, 7.112, 15.437], [6.483, 4.062, 14.953], [7.067, 10.29, 15.174], [4.714, 2.078, 16.046], [0.969, 7.389, 17.922], [4.775, 4.618, 17.979], [1.235, 9.829, 18.04], [7.122, 8.529, 12.879], [6.727, 4.238, 13.373], [6.867, 9.016, 14.342]]}, "structure_after_r2SCAN": {"cell_angstrom": [10.5, 10.5, 29.0], "elements": "O O Si O O O O Si Si O O Si O O O Si O O Si Si Si O O Si O O O Si O O Si Si O O O O O Si Si O O O Si Si O O Si O O Si O O O O O O O O O Si O Si Si O O O O Si Si O O Si O Hf O Hf O Hf Hf O O Hf Hf O O O O Hf O O O O O O O Hf O Hf O Hf O Hf O O Hf O O Hf O O O Hf O Hf O O O O O Hf O O O Hf O O O O Hf Hf O Hf Hf Hf O O O Hf O O O O O Hf O O Nb O Nb Nb O O O O O Nb Be Be O Be O O O O O Be", "tags": "0111010001010011100100100000110011000100101011101110101000011010111101111122111211212222112221121111121221112222222211111211121212211212222112221111111111111111111111", "positions_angstrom": [[2.293, 9.936, 7.337], [7.895, 0.438, 10.04], [2.224, 8.244, 13.048], [3.207, 4.948, 11.171], [10.026, 10.475, 7.542], [9.522, 8.333, 11.521], [7.614, 9.796, 6.233], [3.198, 8.731, 6.742], [0.568, 2.601, 8.81], [3.629, 1.243, 14.816], [9.346, 1.275, 5.445], [2.773, 0.627, 13.644], [1.461, 1.271, 8.818], [9.196, 4.045, 5.577], [5.304, 4.945, 14.96], [6.318, 6.146, 9.944], [5.271, 0.503, 10.739], [6.15, 9.936, 8.389], [1.002, 10.329, 8.236], [6.685, 3.585, 11.845], [3.392, 6.002, 7.619], [3.493, 7.612, 7.895], [8.443, 6.107, 12.802], [0.441, 7.893, 5.942], [5.853, 1.203, 6.427], [0.282, 7.858, 7.584], [1.754, 5.787, 7.685], [6.083, 5.442, 6.884], [7.507, 7.109, 10.48], [5.898, 2.546, 15.746], [0.398, 6.431, 8.394], [9.341, 2.633, 6.366], [6.577, 4.664, 10.613], [3.681, 2.587, 10.055], [2.081, 8.043, 5.67], [0.166, 2.857, 7.268], [4.703, 9.292, 6.261], [3.038, 4.035, 9.823], [6.062, 10.117, 6.772], [10.09, 9.16, 5.361], [1.078, 7.786, 14.023], [6.029, 2.026, 8.888], [4.154, 6.151, 11.742], [9.2, 10.286, 6.137], [0.607, 9.467, 9.552], [1.464, 3.8, 9.457], [10.233, 1.47, 13.326], [9.614, 5.577, 7.798], [9.784, 0.874, 11.878], [4.357, 1.755, 11.258], [9.744, 2.389, 9.706], [6.267, 6.156, 8.327], [3.32, 7.075, 12.742], [4.55, 5.86, 6.418], [3.203, 1.209, 12.196], [10.116, 6.56, 5.43], [7.469, 5.895, 6.111], [5.995, 3.833, 6.888], [8.076, 2.392, 7.346], [6.357, 0.56, 9.542], [3.027, 9.523, 13.622], [9.087, 5.544, 6.222], [8.849, 1.556, 10.742], [3.85, 4.76, 8.588], [1.647, 8.572, 11.589], [5.29, 2.808, 12.068], [4.885, 6.78, 10.432], [0.398, 8.327, 10.645], [6.465, 2.39, 7.37], [7.828, 2.575, 11.417], [0.44, 6.82, 9.945], [8.223, 7.463, 11.89], [2.576, 6.577, 19.242], [7.798, 0.189, 19.157], [4.294, -0.067, 21.265], [7.786, 1.195, 22.844], [2.618, 4.027, 19.559], [0.748, 5.501, 19.158], [2.445, 2.802, 17.873], [6.032, 2.346, 23.272], [7.844, 5.357, 15.248], [4.36, 5.427, 19.24], [9.532, 3.78, 21.741], [9.283, 9.026, 15.969], [4.293, 5.182, 21.259], [9.539, -0.096, 23.218], [0.782, -0.062, 21.26], [4.288, 6.442, 22.841], [4.253, 9.181, 17.608], [9.192, 0.938, 14.472], [9.541, 7.595, 23.271], [7.789, 7.911, 21.457], [4.29, 7.909, 21.452], [2.588, 1.301, 19.326], [7.766, 3.981, 17.781], [4.286, 1.195, 22.844], [6.008, 9.265, 19.594], [6.035, 7.996, 17.905], [4.243, 1.56, 17.411], [6.119, 2.8, 17.832], [0.787, 4.102, 17.756], [0.783, 1.195, 22.842], [4.439, 6.613, 17.457], [0.783, 2.662, 21.451], [0.785, 6.446, 22.837], [9.468, 9.29, 19.477], [0.265, 5.479, 14.86], [9.613, 2.859, 17.885], [6.042, -0.096, 23.215], [4.286, 2.656, 21.449], [2.535, 5.153, 23.203], [9.538, 9.032, 21.744], [7.781, 5.188, 21.26], [2.534, 3.776, 21.738], [7.783, 2.661, 21.453], [0.777, 5.186, 21.257], [9.467, 3.248, 15.86], [5.993, 4.036, 19.61], [6.035, 6.61, 19.426], [9.571, 8.046, 17.83], [2.582, 6.685, 15.806], [2.536, 7.593, 23.269], [2.585, 9.27, 19.576], [4.268, 0.12, 19.067], [9.539, 4.08, 19.602], [6.036, 5.153, 23.217], [7.796, 6.935, 17.641], [6.036, 7.594, 23.274], [2.488, 8.009, 17.819], [6.041, 9.028, 21.746], [7.794, -0.063, 21.262], [0.819, 0.215, 19.109], [7.813, 5.481, 19.158], [6.034, 3.78, 21.743], [8.005, 1.398, 17.293], [9.533, 2.346, 23.271], [2.536, -0.097, 23.211], [7.787, 6.442, 22.845], [2.535, 2.344, 23.269], [7.435, 9.499, 17.551], [9.513, 1.333, 19.336], [0.788, 7.912, 21.447], [9.532, 5.154, 23.213], [2.539, 9.028, 21.744], [6.119, 7.59, 15.144], [6.077, 1.309, 19.195], [6.748, 6.222, 13.993], [0.81, 1.613, 17.573], [9.399, 4.388, 14.47], [8.243, 0.022, 15.806], [1.186, 0.962, 13.762], [10.089, 3.091, 13.225], [5.447, 5.772, 12.65], [2.746, 3.804, 15.952], [9.53, 6.594, 19.41], [3.805, 5.259, 16.042], [1.214, 6.67, 14.988], [6.17, 3.62, 14.692], [6.739, 10.136, 14.85], [4.58, 1.667, 15.843], [0.676, 6.864, 17.555], [4.449, 4.143, 17.649], [0.916, 9.324, 17.672], [7.145, 8.141, 12.949], [7.092, 3.917, 13.432], [6.528, 8.783, 14.228]]}, "run_times": ["melt and quench of 2 cells with the learned potential PET-MAD, 64 runs (166 atoms): 3,505 to 8,430 s each on 4 vCPUs (AMD EPYC).", "r²SCAN relaxation, 128 runs (166 atoms): 115 to 928 s each on 16 vCPUs (AMD EPYC, Intel Xeon).", "HSE06 single point, 4 runs (166 atoms): 408 to 660 s each on 16 vCPUs (AMD EPYC, Intel Xeon)."]}